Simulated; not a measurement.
{"formula": "Cs4AgCa3F12", "space_group": "Im-3m", "property": "effective masses", "method": {"name": "r²SCAN without spin–orbit coupling or phonons, as the bare bands' conductivity masses, averaged over each edge's carriers at 300 K", "program": "The DFT code and BoltzTraP2 26.3.1"}, "notes": ["The distance to the next band is the least at one k-point, among the states within 0.1 eV of the edge.", "The masses are averaged over magnetic domains.", "The moments are held in their order, which a real crystal may have lost at 300 K. Another order, even of nearly the same energy, can halve or double a heavy mass.", "The calculated cell is nearly 8 copies of a smaller one. That folds the bands, so the next band can be the same one, brought from another wavevector.", "The remaining notes are on the crystal's structure and ground state.", "r²SCAN can choose the wrong magnetic order, or give one to a crystal that really has none."], "caution": "Some of these results are doubtful; see the notes after them.", "structure": {"cell": {"a": 9.007}, "sites": [["Cs", "8c", 0.25, 0.25, 0.25], ["Ag", "2a", 0, 0, 0], ["Ca", "6b", 0, 0.5, 0.5], ["F", "12d", 0.25, 0, 0.5], ["F", "12e", 0.2485, 0, 0]], "relaxed_in": "r²SCAN", "starting_structure": "a calculated one from the Alexandria database"}, "values": {"electron_mass_mₑ": 27, "electron_density_of_states_mass_mₑ": 13, "effective_density_of_conduction_states_at_300_K_per_cm3": 1.1e+21, "distance_to_the_next_conduction_band_of_its_spin_eV": 4.88, "hole_mass_mₑ": 5.5, "hole_density_of_states_mass_mₑ": 8.4, "effective_density_of_valence_states_at_300_K_per_cm3": 6.1e+20, "distance_to_the_next_valence_band_of_its_spin_eV": 0.36}, "ground_state": {"method": "r²SCAN", "program": "dft", "energy_above_hull_meV_per_atom": 24, "magnetic_order": "antiferromagnetic"}, "notes_on_the_results": {"notes": ["The gap of these bands, 0.62 eV, is well under HSE06's, 2.39, so their edges may be other states than the real ones, or have other shapes.", "The remaining notes are on the crystal's structure and ground state.", "The spins lie 7.8 Å or more apart and hardly couple, so they would be paramagnetic at all but the lowest temperatures.", "A distortion to a lower symmetry strains the crystal by up to 1.6% and shifts atoms by up to 0.09 Å, which is averaged out in the structure that is given.", "Without a U, the gap in r²SCAN of a compound with moments on an open d shell can be several times too narrow."], "on_the_method": {"known_error": "We have no test on magnets or on bands as narrow as its electrons' and holes', whose masses depend strongly on the functional, and whose real carriers often hop as small polarons."}}, "run_times": {"this_property": ["r²SCAN single point with band energies, 7 runs (40 atoms, 63 k-points, spin-polarised): from 51 s (bands at 1 k-point) to 6.4 min (bands at 217 k-points) on 16 vCPUs, summing to 29 min.", "BoltzTraP2, band interpolation and Boltzmann transport (40 atoms, 6 bands, 207 irreducible k-points): 4 s on 4 vCPUs (AMD EPYC).", "Together these used 7.6 vCPU-hours."]}}